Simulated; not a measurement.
{"about": "The threshold displacement energy is the least kinetic energy that one atom of a crystal has to be given for a defect to be left behind. It decides which ions and electrons damage the crystal in plasma etching, ion implantation and electron microscopy, and it depends strongly on the direction of the kick.", "case": "Hf, bonded to 7 O, in HfO2 (monoclinic baddeleyite structure), kicked in one direction (random direction 3, along [−1 −0.09 0.02], 47° from pointing at a bonded neighbour)", "series": ["Displacing Hf, bonded to 7 O, in HfO2 (monoclinic baddeleyite structure), as the kick's direction (indexed in axes of about 5.1, 5.2 and 5.3 Å, with β = 99°) changes", "Displacing an atom A, bonded to 7 X, in crystals AX2 of the monoclinic baddeleyite structure, with the kick's direction fixed (random direction 3, along [−1 −0.09 0.02], 47° from pointing at a bonded neighbour), as the crystal changes"], "method": "Born–Oppenheimer molecular dynamics in r²SCAN, in VASP (plane waves to 400 eV, the PAW files Hf_pv, O_GW_new, the Γ point alone, no spin, and Gaussian smearing of 0.1 eV), in a cell of 192 atoms at the lattice constants of r²SCAN. One atom of the relaxed crystal is given the kick, and our own velocity Verlet integrator moves the atoms on VASP's forces. Friction on the half of the atoms that lie farthest from the kick stands in for the rest of the crystal. A trajectory ends once every atom is back on a site of its own element, though not necessarily its first one, or once the damage has stopped changing. What is left is then relaxed, and counts as damage if an atom is still out of place and the cell lies over 0.5 eV above the perfect one. The kick is raised in strides of 20%, or more while no atom gets far, and the first stride that leaves damage is halved. Where an atom first went over 1.8 bonds and came back, at under two thirds of the threshold, the kicks 9.5% on either side are tried too.", "limits": "The nuclei are classical and start at rest, with no thermal or zero-point motion, which would blur the threshold. The electrons stay in their lowest state without spin, so excited states and doping play no part. The cell as a whole is neutral, though a vacancy and an interstitial in it can take opposite charges. Damage counts as lasting if it's still there at the end, however small the barrier to its healing, so much of it may not survive at room temperature. A stronger kick doesn't always leave more damage, and a narrow window of damage can be missed between the kicks that were tried, or below them.", "tests_of_the_method": "The cell's size, the friction and the rules for ending a trajectory were tested without DFT, on 180 thresholds in eight classical models of Si, diamond, SiC, GaN, CdTe, quartz and MgO, against longer runs in cells of about 4,000 atoms with no friction, and with the damage relaxed in both. Of the thresholds for any damage, 60% were the same and 86% within 20%, but 8% differed by over a factor of 1.5, and those for a vacancy and an interstitial did about as well. In the same models a search in steps of 9.5% found a lower window of damage in a tenth of the cases, a median 30% lower. The PAW files' errors at short range are from two free atoms' energy in r²SCAN, in VASP at 400 eV, less that with all electrons, in PySCF. Of 24 relaxed vacancy–interstitial pairs that were drawn at random (in Al2O3, AlN, GaAs, Ge, MgO, Si3N4, SiC, SiGe, SiO2), and run for 0.5 ps at about 250 K, 24 lasted. ", "lab_check": "In oxides this method missed its check against measurements. It sets r²SCAN's least threshold for a vacancy and an interstitial, over 10 to 16 directions, against one study's least threshold for each atom, as measured by irradiation with electrons: Al in Al2O3, 16.4 against 18 eV (−9%, Radiation Effects 74, 181 (1983)); O in Al2O3, 21.6 against 76 eV (−72%, Radiation Effects 74, 181 (1983)); O in MgO, 19.7 against 49 eV (−60%, J. Chem. Phys. 90, 807 (1989)). Other measurements for O in Al2O3 run from 40 to 90 eV. The median error is 60%, against a pass mark of 25%. Of the 3 pairs whose measured values differ by a factor of 1.5 or more, 3 are in the right order, against a mark of 80%, and the error in their log ratios is 81% of those ratios' size, against a mark of 50%. That is 3 of the 6 atoms that were planned, and the rest were left out for their cost and their little use in chips. Our damage may be among any element and has to last only a picosecond or less, whereas a measurement is put down to one element, and sees only defects that last far longer. The cause of the miss isn't known. These lowest pairs were each run for 0.5 ps at about 280 K and at 890 K. That of O in Al2O3 healed in one of its two runs, but the next lowest, at 23.7 eV, lasted, as did the other two.", "crystal_in_r²SCAN": {"name": "HfO2 (monoclinic baddeleyite structure)", "axes_in_which_directions_are_indexed_Å": {"a": [5.091, 0.0, -0.01], "b": [0.0, 5.159, 0.0], "c": [-0.857, 0.0, 5.198]}, "volume_per_atom_Å³": 11.37, "masses_Da": {"Hf": 178.49, "O": 16.0}, "shortest_distance_between_the_supercell's_images_Å": 13.4, "the_struck_atom's_bonds_Å": {"O": [2.03, 2.04, 2.13, 2.13, 2.15, 2.23, 2.24]}, "the_struck_atom's_Bader_charge": 2.63, "mean_Bader_charges": {"Hf": 2.63, "O": -1.32}}, "direction": {"name": "random direction 3, along [−1 −0.09 0.02], 47° from pointing at a bonded neighbour", "unit_vector": [-0.996, -0.088, 0.018], "atoms_near_its_line": [{"element": "O", "ahead_Å": 0.74, "aside_Å": 2.0}, {"element": "O", "ahead_Å": 1.01, "aside_Å": 1.99}, {"element": "O", "ahead_Å": 1.22, "aside_Å": 1.86}, {"element": "O", "ahead_Å": 1.48, "aside_Å": 1.57}, {"element": "O", "ahead_Å": 3.46, "aside_Å": 0.8}, {"element": "O", "ahead_Å": 3.77, "aside_Å": 2.0}]}, "threshold_displacement_energy_in_r²SCAN": {"for_any_lasting_damage": {"eV": 49.1, "between_eV": [46.9, 51.4]}, "for_a_vacancy_and_an_interstitial": {"eV": 49.1, "between_eV": [46.9, 51.4]}, "about": "Each is the middle of the two kicks that it lies between. The second needs an empty site: one that is left over when as many sites as possible are each given an atom of their own, within 0.8 of their shortest bond, or 0.65 for an atom of another element that has a nearer site. The second is usually sought up to three times the first, or 153 eV. The first also counts switched bonds and swapped atoms, if they cost over 0.5 eV. Either counts damage among any of the crystal's elements, and not only the struck one."}, "kicks_tried_in_r²SCAN": [{"kick_eV": 11.9, "outcome": "no damage: the crystal healed", "farthest_move_of_the_struck_atom_Å": 1.58, "most_kinetic_energy_of_another_atom_eV": 1.8, "fs": 284, "steps": 78, "drift_in_energy_as_percent_of_the_kick": 4.3}, {"kick_eV": 14.3, "outcome": "no damage: the crystal healed", "farthest_move_of_the_struck_atom_Å": 1.98, "most_kinetic_energy_of_another_atom_eV": 1.1, "fs": 386, "steps": 106, "drift_in_energy_as_percent_of_the_kick": 4.8}, {"kick_eV": 17.2, "outcome": "no damage: the crystal healed", "farthest_move_of_the_struck_atom_Å": 2.39, "most_kinetic_energy_of_another_atom_eV": 1.7, "fs": 375, "steps": 105, "drift_in_energy_as_percent_of_the_kick": 2.9}, {"kick_eV": 20.6, "outcome": "no damage: the crystal healed", "farthest_move_of_the_struck_atom_Å": 2.66, "most_kinetic_energy_of_another_atom_eV": 2.3, "fs": 368, "steps": 108, "drift_in_energy_as_percent_of_the_kick": 2.8}, {"kick_eV": 24.8, "outcome": "no damage: the crystal healed", "farthest_move_of_the_struck_atom_Å": 2.91, "most_kinetic_energy_of_another_atom_eV": 3.2, "fs": 399, "steps": 119, "drift_in_energy_as_percent_of_the_kick": 2.1}, {"kick_eV": 29.7, "outcome": "no damage: the crystal healed", "farthest_move_of_the_struck_atom_Å": 3.16, "most_kinetic_energy_of_another_atom_eV": 4.0, "fs": 770, "steps": 221, "drift_in_energy_as_percent_of_the_kick": 3.1}, {"kick_eV": 35.7, "outcome": "no damage: the crystal healed", "farthest_move_of_the_struck_atom_Å": 3.43, "most_kinetic_energy_of_another_atom_eV": 5.1, "fs": 754, "steps": 221, "drift_in_energy_as_percent_of_the_kick": 2.1}, {"kick_eV": 42.8, "outcome": "no damage: the crystal healed", "farthest_move_of_the_struck_atom_Å": 3.69, "most_kinetic_energy_of_another_atom_eV": 6.4, "fs": 654, "steps": 208, "drift_in_energy_as_percent_of_the_kick": 1.3}, {"kick_eV": 46.9, "outcome": "no damage: the crystal healed", "farthest_move_of_the_struck_atom_Å": 3.81, "most_kinetic_energy_of_another_atom_eV": 7.0, "fs": 918, "steps": 284, "drift_in_energy_as_percent_of_the_kick": -0.5}, {"kick_eV": 51.4, "outcome": "damage (empty sites: 1 Hf; atoms between sites or sharing one: 3 Hf)", "farthest_move_of_the_struck_atom_Å": 4.86, "most_kinetic_energy_of_another_atom_eV": 8.7, "stored_energy_eV": 11.92, "fs": 927, "steps": 288, "drift_in_energy_as_percent_of_the_kick": 1.3}], "course_of_the_weakest_damaging_kick_in_r²SCAN": {"kick_eV": 51.4, "columns": ["fs", "the struck atom's distance from its site, Å", "its kinetic energy, eV", "the cell's potential energy, eV"], "rows": [[8.85, 0.65, 46.84, 4.3], [13.48, 0.97, 42.48, 7.51], [18.3, 1.29, 39.0, 9.43], [28.62, 1.93, 30.55, 16.36], [40.91, 2.55, 21.18, 17.03], [62.33, 3.4, 8.91, 27.5], [92.08, 3.87, 0.85, 31.81], [137.9, 3.94, 0.45, 32.33], [207.88, 4.19, 1.87, 29.82], [308.63, 4.62, 0.88, 27.65], [462.38, 4.21, 0.16, 23.33], [694.87, 4.51, 0.02, 19.48]], "highest_potential_energy": {"eV": 33.69, "as_percent_of_the_kick": 66, "fs": 124.9, "the_struck_atom's_distance_from_its_site_Å": 3.95}, "most_kinetic_energy_of_another_atom": {"element": "Hf", "eV": 8.69, "fs": 86.8}, "closest_approaches_Å": {"Hf–Hf": 2.08, "Hf–O": 1.54, "O–O": 1.92}, "error_of_the_PAW_files_for_two_free_atoms_that_close_as_percent_of_the_kick": {"Hf–Hf": -0.3, "Hf–O": 0.1}}, "what_it_leaves_in_r²SCAN": {"kick_eV": 51.4, "the_struck_atom_ends": "between sites, 4.4 Å from its start", "empty_sites": [{"element": "Hf", "from_the_struck_atom's_site_Å": 0.0}], "atoms_out_of_place": 3, "those_atoms": [{"atom": "the struck Hf (number 0)", "moved_Å": 4.39, "nearest_site": "Hf", "from_that_site_Å": 1.86, "from_the_nearest_empty_site_or_its_periodic_image_Å": 4.39, "neighbours_Å": [["O", 1.98], ["O", 1.99], ["O", 2.0], ["O", 2.03], ["O", 2.03], ["O", 2.36], ["Hf", 2.78], ["O", 2.86]]}, {"atom": "another Hf (number 13)", "moved_Å": 1.41, "nearest_site": "Hf", "from_that_site_Å": 1.41, "from_the_nearest_empty_site_or_its_periodic_image_Å": 9.03, "neighbours_Å": [["O", 1.95], ["O", 1.98], ["O", 2.01], ["O", 2.15], ["O", 2.17], ["O", 2.24], ["Hf", 2.97]]}, {"atom": "another Hf (number 180)", "moved_Å": 1.01, "nearest_site": "Hf", "from_that_site_Å": 1.01, "from_the_nearest_empty_site_or_its_periodic_image_Å": 5.98, "neighbours_Å": [["O", 1.91], ["O", 1.91], ["O", 2.02], ["O", 2.3], ["O", 2.33], ["O", 2.38], ["O", 2.69], ["Hf", 2.78]]}], "atoms_that_took_a_like_atom's_site": 0, "stored_energy_eV": 11.92, "stored_as_percent_of_the_kick": 23}, "energies_by_method": {"about": "Single points in VASP, without spin, on the r²SCAN structures from the kick of 51.4 eV, each less the perfect cell's energy in the same method. They show how far the methods agree on the energies behind the threshold, and aren't thresholds themselves.", "potential_energy_of_its_highest_frame": {"r²SCAN": {"eV": 33.69}, "PBEsol": {"eV": 31.91, "percent_over_r²SCAN": -5.3}, "RPBE": {"eV": 32.83, "percent_over_r²SCAN": -2.6}, "HSE06": {"eV": 34.2, "percent_over_r²SCAN": 1.5}, "with_other_settings": {"r²SCAN on four k-points": {"eV": 33.71, "percent_over_r²SCAN": 0.0}}, "the_methods_agree_on_its_sign": true}, "energy_stored_in_the_relaxed_damage": {"r²SCAN": {"eV": 11.92}, "PBEsol": {"eV": 11.3, "percent_over_r²SCAN": -5.2}, "RPBE": {"eV": 11.76, "percent_over_r²SCAN": -1.4}, "HSE06": {"eV": 12.06, "percent_over_r²SCAN": 1.2}, "with_other_settings": {"r²SCAN on four k-points": {"eV": 11.93, "percent_over_r²SCAN": 0.1}}, "the_methods_agree_on_its_sign": true}, "spin": "In r²SCAN, a start from parallel moments on the atoms around the damage finds no lower state with spin."}, "projectiles_from_r²SCAN's_threshold_for_any_damage": {"about": "The least energy with which each could hand a free atom of this element 49.1 eV, in one head-on collision. These aren't a real ion's thresholds: it loses energy on its way in and pushes on several atoms at once, but in a compound can hand on more by way of another element's atom.", "ions_eV": {"H": 2200.0, "He": 572.0, "B": 228.0, "F": 141.0, "Ar": 82.1, "As": 58.9, "Xe": 50.3}, "electron_keV": 1570.0}, "structures": {"about": "Lengths are in Å, positions are Cartesian, and atoms are counted from 0.", "primitive_cell": {"symbols": ["Hf", "Hf", "Hf", "Hf", "O", "O", "O", "O", "O", "O", "O", "O"], "cell": [[5.0915, 0.0, -0.0104], [0.0, 5.1587, 0.0], [-0.8572, 0.0, 5.1976]], "positions": [[0.4599, 0.216, 4.1151], [3.7744, 4.9427, 1.0721], [3.3457, 2.7954, 3.6709], [0.8885, 2.3634, 1.5163], [0.2476, 3.8289, 0.1092], [3.9866, 1.3299, 5.078], [4.4152, 1.2495, 2.4792], [-0.181, 3.9092, 2.708], [2.0543, 0.856, 0.8077], [2.1799, 4.3027, 4.3795], [2.6085, 3.4354, 1.7807], [1.6257, 1.7234, 3.4065]]}, "struck_atom_of_the_primitive_cell": 0, "supercell_in_primitive_vectors": [[2, 0, 2], [1, -1, -2], [2, 2, 0]], "struck_atom_of_the_supercell": {"number": 0, "starts_at": [0.461, 0.216, 4.115]}, "supercell_after_the_kick_of_51.4_eV": {"symbols": ["Hf", "Hf", "Hf", "Hf", "O", "O", "O", "O", "O", "O", "O", "O", "Hf", "Hf", "Hf", "Hf", "O", "O", "O", "O", "O", "O", "O", "O", "Hf", "Hf", "Hf", "Hf", "O", "O", "O", "O", "O", "O", "O", "O", "Hf", "Hf", "Hf", "Hf", "O", "O", "O", "O", "O", "O", "O", "O", "Hf", "Hf", "Hf", "Hf", "O", "O", "O", "O", "O", "O", "O", "O", "Hf", "Hf", "Hf", "Hf", "O", "O", "O", "O", "O", "O", "O", "O", "Hf", "Hf", "Hf", "Hf", "O", "O", "O", "O", "O", "O", "O", "O", "Hf", "Hf", "Hf", "Hf", "O", "O", "O", "O", "O", "O", "O", "O", "Hf", "Hf", "Hf", "Hf", "O", "O", "O", "O", "O", "O", "O", "O", "Hf", "Hf", "Hf", "Hf", "O", "O", "O", "O", "O", "O", "O", "O", "Hf", "Hf", "Hf", "Hf", "O", "O", "O", "O", "O", "O", "O", "O", "Hf", "Hf", "Hf", "Hf", "O", "O", "O", "O", "O", "O", "O", "O", "Hf", "Hf", "Hf", "Hf", "O", "O", "O", "O", "O", "O", "O", "O", "Hf", "Hf", "Hf", "Hf", "O", "O", "O", "O", "O", "O", "O", "O", "Hf", "Hf", "Hf", "Hf", "O", "O", "O", "O", "O", "O", "O", "O", "Hf", "Hf", "Hf", "Hf", "O", "O", "O", "O", "O", "O", "O", "O"], "cell": [[8.4685, 0.0, 10.3744], [6.806, -5.1587, -10.4056], [10.183, 10.3175, -0.0208]], "positions": [[-3.64, -0.09, 2.58], [3.73, 4.9, 1.07], [3.28, 2.76, 3.66], [0.89, 2.3, 1.65], [0.24, 3.79, 0.1], [3.96, 1.34, 5.1], [4.4, 1.26, 2.49], [-0.19, 3.91, 2.69], [2.02, 0.79, 0.84], [2.23, 4.41, 4.31], [2.66, 3.36, 1.7], [1.57, 1.9, 3.46], [6.38, 0.22, -1.11], [8.95, 5.18, -2.98], [9.32, 2.64, -1.5], [6.82, 2.33, -3.72], [6.27, 3.83, -5.14], [9.96, 1.3, -0.1], [10.34, 1.23, -2.7], [5.82, 3.94, -2.54], [7.96, 0.78, -4.35], [8.24, 4.41, -1.11], [8.56, 3.31, -3.51], [7.52, 1.78, -1.76], [5.5, 0.26, 4.11], [8.93, 4.96, 1.07], [8.44, 2.79, 3.64], [5.97, 2.39, 1.51], [5.38, 3.86, 0.06], [9.11, 1.37, 5.05], [9.52, 1.24, 2.46], [4.93, 3.92, 2.66], [7.13, 0.87, 0.8], [7.26, 4.26, 4.38], [7.71, 3.47, 1.69], [6.72, 1.75, 3.36], [4.64, 0.21, 9.3], [8.01, 4.92, 6.26], [7.6, 2.78, 8.85], [5.09, 2.35, 6.73], [4.49, 3.8, 5.31], [8.25, 1.27, 10.2], [8.69, 1.29, 7.63], [4.05, 3.9, 7.9], [6.31, 0.93, 5.97], [6.41, 4.27, 9.57], [6.83, 3.44, 7.0], [5.88, 1.67, 8.63], [5.55, 5.33, 4.12], [9.11, 10.1, 1.0], [8.53, 7.92, 3.69], [5.94, 7.38, 1.5], [5.35, 9.03, 0.25], [9.09, 6.41, 5.05], [9.49, 6.33, 2.49], [4.93, 9.02, 2.8], [7.2, 6.06, 0.69], [7.17, 9.5, 4.29], [7.59, 8.7, 1.8], [6.75, 6.81, 3.34], [11.53, 0.18, -1.1], [14.8, 4.97, -4.21], [14.4, 2.8, -1.57], [11.92, 2.32, -3.66], [11.12, 3.62, -5.0], [15.02, 1.32, -0.15], [15.44, 1.25, -2.75], [10.73, 3.96, -2.37], [13.1, 0.86, -4.41], [13.25, 4.3, -0.83], [13.58, 3.46, -3.43], [12.66, 1.72, -1.78], [10.69, 0.23, 4.11], [13.99, 4.94, 1.08], [13.58, 2.8, 3.65], [11.11, 2.35, 1.52], [10.39, 3.79, 0.14], [14.16, 1.32, 5.05], [14.6, 1.24, 2.45], [10.02, 3.88, 2.7], [12.26, 0.85, 0.79], [12.4, 4.3, 4.35], [12.84, 3.41, 1.76], [11.83, 1.75, 3.41], [9.86, 0.26, 9.26], [13.14, 4.98, 6.21], [12.7, 2.81, 8.82], [10.25, 2.4, 6.67], [9.58, 3.83, 5.29], [13.3, 1.36, 10.27], [13.72, 1.25, 7.66], [9.17, 3.92, 7.88], [11.41, 0.86, 6.0], [11.56, 4.36, 9.51], [11.99, 3.43, 6.93], [10.97, 1.8, 8.59], [11.57, 5.38, -1.04], [14.83, 10.08, -4.17], [14.41, 7.96, -1.54], [11.91, 7.61, -3.66], [11.33, 9.1, -5.1], [15.0, 6.5, -0.11], [15.38, 6.38, -2.68], [10.86, 9.13, -2.52], [12.8, 5.92, -4.38], [13.28, 9.52, -0.88], [13.66, 8.58, -3.45], [12.67, 6.93, -1.76], [10.67, 5.35, 4.1], [13.95, 10.11, 1.06], [13.53, 7.98, 3.66], [11.1, 7.53, 1.53], [10.55, 8.98, 0.0], [14.15, 6.52, 5.07], [14.66, 6.37, 2.47], [9.91, 8.91, 2.5], [12.22, 5.92, 0.85], [12.49, 9.46, 4.3], [12.87, 8.5, 1.68], [11.8, 6.89, 3.41], [9.78, 5.35, 9.3], [12.86, 10.15, 6.09], [12.62, 7.98, 8.84], [10.19, 7.52, 6.67], [9.35, 8.85, 5.35], [13.3, 6.5, 10.26], [13.76, 6.42, 7.7], [9.14, 9.07, 7.89], [11.38, 5.98, 6.02], [11.54, 9.56, 9.52], [11.97, 8.5, 6.94], [10.91, 6.92, 8.65], [15.72, 0.18, 4.08], [18.91, 4.91, 1.06], [18.56, 2.69, 3.67], [16.14, 2.35, 1.46], [15.54, 3.82, 0.07], [19.25, 1.24, 5.05], [19.66, 1.23, 2.46], [15.16, 3.89, 2.66], [17.26, 0.75, 0.85], [17.78, 4.58, 3.94], [17.97, 3.25, 1.63], [16.8, 1.83, 3.47], [16.55, 5.39, -1.14], [19.89, 10.06, -4.17], [19.42, 7.94, -1.59], [16.95, 7.48, -3.75], [16.42, 9.0, -5.15], [20.11, 6.53, -0.12], [20.54, 6.39, -2.72], [15.94, 9.08, -2.54], [18.01, 5.91, -4.11], [18.34, 9.55, -0.92], [18.75, 8.51, -3.51], [17.63, 7.01, -1.69], [15.89, 5.36, 4.03], [19.01, 10.15, 1.01], [18.55, 8.1, 3.64], [16.13, 7.55, 1.48], [15.55, 9.01, 0.07], [18.96, 6.82, 5.21], [19.79, 6.28, 2.5], [15.12, 9.1, 2.65], [17.24, 5.94, 0.86], [17.48, 9.59, 4.31], [17.92, 8.56, 1.67], [16.85, 7.04, 3.41], [14.79, 5.37, 9.27], [18.19, 10.18, 6.23], [17.81, 8.05, 8.85], [15.25, 7.62, 6.64], [14.79, 9.02, 5.27], [18.41, 6.51, 10.28], [18.88, 6.5, 7.77], [14.28, 9.0, 7.97], [16.38, 5.98, 5.94], [16.56, 9.39, 9.63], [17.03, 8.65, 6.96], [16.23, 6.68, 8.4], [19.96, 5.31, 4.58], [24.17, 10.08, 1.03], [23.77, 7.87, 3.65], [21.2, 7.72, 1.44], [20.59, 9.04, 0.04], [24.05, 6.61, 5.19], [24.59, 6.45, 2.31], [20.18, 9.08, 2.65], [22.4, 6.01, 0.83], [22.56, 9.44, 4.33], [22.93, 8.63, 1.72], [21.97, 6.88, 3.35]]}}, "run_times": ["r²SCAN relaxation of the crystal's own cell in VASP (12 atoms): 1,256 s on 16 vCPUs (AMD EPYC).", "r²SCAN relaxation in VASP (192 atoms): 913 s on 32 vCPUs (AMD EPYC).", "a leg of a r²SCAN trajectory in VASP, 26 runs (192 atoms): 948 to 7,360 s each on 32 vCPUs (AMD EPYC, Intel Xeon).", "r²SCAN relaxation after a trajectory, in VASP (192 atoms): 1,549 s on 32 vCPUs (AMD EPYC).", "single points in VASP (r²SCAN, PBEsol, RPBE), 3 runs (192 atoms): 399 to 484 s each on 32 vCPUs (AMD EPYC, Intel Xeon).", "single point in VASP (r²SCAN), 4 runs (192 atoms): 421 to 1,182 s each on 32 vCPUs (AMD EPYC, Intel Xeon).", "single points in VASP (r²SCAN, HSE06), 3 runs (192 atoms): 2,494 to 3,523 s each on 32 vCPUs (AMD EPYC).", "r²SCAN single point in VASP, with Bader's charges by critic2 (192 atoms): 284 s on 32 vCPUs (AMD EPYC)."]}